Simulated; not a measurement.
{"formula": "Nb2(PO4)3", "space_group": "Pbcn", "property": "magnetic ground state among collinear orders", "method": {"name": "r²SCAN", "program": "dft", "known_error": "On oxides and halides that come out as metals without a U in our tests, it told rightly whether a magnet has a net moment or is an antiferromagnet in 25 of 44, and gave moments to 32 of 38 that have no magnetic order. Its competing phases and elements may have used any of our builds. Put on one zero, their energies agreed within 0.13 meV per atom in nine of ten, but about one magnetic run in fifty ended in another state."}, "notes": ["The moments are spins alone, and a site's is that within a sphere whose radius is about 0.4 of its atom's shortest bond.", "The polarisation is averaged over about 0.1 eV.", "Without a U, r²SCAN can turn an insulating oxide or halide with moments into a metal.", "r²SCAN can give a metal moments that are too large, or that the real one lacks, and can choose the wrong order."], "caution": "Some of these results are doubtful; see the notes after them.", "structure": {"cell": {"a": 12.115, "b": 8.802, "c": 8.875}, "sites": [["Nb", "8d", 0.1186, 0.2474, 0.0356], ["P", "4c", 0, 0.9702, 0.25], ["P", "8d", 0.1445, 0.3955, 0.3837], ["O", "8d", 0.0327, 0.3266, 0.4252], ["O", "8d", 0.0616, 0.1317, 0.8606], ["O", "8d", 0.0845, 0.0703, 0.169], ["O", "8d", 0.1434, 0.4335, 0.9076], ["O", "8d", 0.1716, 0.3615, 0.2189], ["O", "8d", 0.2324, 0.3236, 0.487]], "relaxed_in": "r²SCAN", "starting_structure": "a calculated one from the Materials Project"}, "values": {"magnetic_order": "ferromagnetic", "kind_of_order_is_decided_in_this_method": false, "net_moment_μB_per_formula_unit": 1.0, "magnetisation_T": 0.049, "site_moments_μB": {"Nb": 0.25}, "spin_polarisation_at_fermi_level_percent": 100, "whole_band_gap_of_the_insulating_spin_eV": 4.08, "list_of_orders": [{"order": "parallel spins", "energy_meV_per_magnetic_atom": 0}, {"order": "spins opposed in none of the Nb–Nb pairs at 4.77 Å, half at 5.43 Å and half at 5.46 Å", "energy_meV_per_magnetic_atom": 4.0}, {"order": "spins opposed in none of the Nb–Nb pairs at 4.77 Å, all at 5.43 Å and all at 5.46 Å", "energy_meV_per_magnetic_atom": 7.4}, {"order": "spins opposed in all of the Nb–Nb pairs at 4.77 Å, none at 5.43 Å and all at 5.46 Å", "energy_meV_per_magnetic_atom": 8.8}]}, "ground_state": {"method": "r²SCAN", "program": "dft", "energy_above_hull_meV_per_atom": 0}, "notes_on_the_results": {"notes": ["By their coarse meshes of k-points, the list's energies can be several meV off.", "The crystal's relaxation began in space group P2_1/c with 68 atoms in the primitive cell, and ended within 0.03 Å of the higher symmetry of space group Pbcn.", "The magnetic order is undecided, since the lowest states are too close to rank with confidence. One of them has opposed spins and no net moment, and the values are for another.", "This is the lowest state found from 11 collinear starts. The list's distances and energies, per Nb, are from rougher runs with fewer k-points, on the structure relaxed from parallel spins. With the two compared states relaxed and with the full k-points, the best other state (spins opposed in none of the pairs at 4.77 Å, none at 5.43 Å and 1/3 at 5.46 Å) lies 2.9 meV per Nb higher. The list leaves out further states, from +9.3 up.", "The ground state's Fermi level lies about 0.3 eV above a gap of about 3.4 eV, with 4 electrons between them for every 68 atoms. It is a half-metal, with its gap in the minority spin."]}}